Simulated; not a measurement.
{"formula": "Ba6As2NS", "space_group": "P2_1/c", "property": "magnetic ground state among collinear orders", "method": {"name": "r²SCAN+rVV10", "program": "dft", "known_error": "On metals with no moment on V to Ni or in an f shell in our tests, it told rightly whether a magnet has a net moment or is an antiferromagnet in 4 of 7, gave moments to 7 of 18 that have no magnetic order, and made weak magnets' moments several times too large. Its competing phases and elements may have used any of our builds. Put on one zero, their energies agreed within 0.13 meV per atom in nine of ten, but about one magnetic run in fifty ended in another state."}, "notes": ["The moments are spins alone, and a site's is that within a sphere whose radius is about 0.4 of its atom's shortest bond.", "A label such as Ba3 counts that element's sites, in the structure's order.", "The polarisation is averaged over about 0.1 eV."], "caution": "Some of these results are doubtful; see the notes after them.", "values": {"magnetic_order": "ferromagnetic", "kind_of_order_is_decided_in_this_method": false, "net_moment_μB_per_formula_unit": 0.98, "magnetisation_T": 0.033, "site_moments_μB": {"Ba3": 0.03}, "spin_polarisation_at_fermi_level_percent": 89, "list_of_orders": [{"order": "parallel spins", "energy_meV_per_magnetic_atom": 0}, {"order": "no moments", "energy_meV_per_magnetic_atom": 9.5}]}, "structure": {"cell": {"a": 7.417, "b": 8.446, "c": 13.2, "beta": 124.26}, "sites": [["Ba", "4e", 0.1041, 0.2067, 0.4391], ["Ba", "4e", 0.2408, 0.6747, 0.4394], ["Ba", "4e", 0.3557, 0.0427, 0.233], ["As", "4e", 0.204, 0.0952, 0.7485], ["N", "2a", 0, 0, 0], ["S", "2d", 0.5, 0, 0.5]], "relaxed_in": "r²SCAN+rVV10", "starting_structure": "a calculated one from the Alexandria database"}, "ground_state": {"method": "r²SCAN+rVV10", "program": "dft", "energy_above_hull_meV_per_atom": 66}, "notes_on_the_results": {"notes": ["By their coarse meshes of k-points, the list's energies can be several meV off.", "The magnetic order is undecided, since a rougher run with opposed spins, which are slight within the atomic spheres, ended near or below parallel spins and wasn't followed up. The values are for the lowest of the other states. DFT often gives a metal weak moments that the real one lacks, so this one's may not be real.", "No state is clearly lower than this one, of those found from eight collinear starts. The list's distances and energies, per Ba, are from rougher runs with fewer k-points, on the structure relaxed from parallel spins. With the full k-points, and relaxed only where that promised a gain, the best other state lies 9.5 meV per Ba higher. Most of the moment lies outside the spheres of the atoms that count as magnetic, so these energies aren't couplings between those atoms' spins. One rougher run, whose opposed spins are slight within the atomic spheres, ended 0.7 meV per Ba above parallel spins, and isn't counted among the other states. So parallel spins may lead by less or not at all.", "It isn't a half-metal: the minority spin has a gap of 1.32 eV, but the Fermi level lies 0.17 eV above it."]}}